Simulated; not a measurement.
{"material": "P6₃/mmc PtSb(10-10) on P6₃/mmc Hf(0001)", "family": "joints between two conductors", "design": {"substrate": "Hf", "film": "PtSb", "fit": 1}, "method": "One abrupt interface between two stoichiometric slabs in vacuum, at 0 K, with the film strained to the substrate. Indices are on the axes of each space group's standard setting. Each crystal was relaxed beforehand in r²SCAN+rVV10 in VASP. The learned potential PET-MAD ranked its faces and endings, and with D3 chose the arrangement, and but for magnetic metals and some other magnets set the film's thinning and inner displacements and each slab's far face, which DFT holds as they are. r²SCAN+rVV10 in our DFT code (PAW, 480 eV, dipole correction) relaxed up to 6 Å on each side of the interface, and the same atoms of each slab alone, for up to three pairs of endings. The values are those of the pair with the highest work of separation less the cost of its two cuts, which is the potential's less what the bare slabs gain in DFT.", "check_against_measurements": {"summary": "The works were compared with published values for 30 pairs. The 6 pairs of solid elements, whose values rest on estimated surface energies, were 0.27 J/m² off (root mean square), but the 24 of a metal on a carbide, nitride or boride, mostly measured as liquid drops and then raised by 28% (the median by which the solid metals' calculated surface energies exceed their liquids' measured surface tensions), were 1.3 J/m² too high on average, and their differences hardly beat predicting none (1.15 against 1.26 J/m²). The work functions of 41 faces, nearly all of elements, were 0.31 eV off, and 0.11 eV too low on average. Works between other compounds, and the distance, are unchecked. About a fifth of the library was added after this comparison: most of its magnets, ordered alloys and semimetals, every crystal of over 24 atoms, and those with Pr, Nd or a noble gas.", "properties": {"work of separation": {"bar": "missed, with an error in a change of 1.18 J/m², against a bar of 0.45 and 1.44 for predicting no change", "least_change_taken_as_resolved": "1.45 J/m²"}, "contact potential": {"bar": "missed, with an error in a change of 0.41 eV, against a bar of 0.30 and 0.82 for predicting no change", "least_change_taken_as_resolved": "0.45 eV"}}}, "warnings": ["Nothing tests how far the two crystals would react in time, or whether this interface could be grown. Other faces, endings or oxygen contents can give very different values."], "caution": "Some of these results are doubtful; see the notes after them.", "substrate": {"formula": "Hf", "space_group": "P6_3/mmc", "lattice_lengths_A": [3.183, 3.183, 5.022], "face": "(0001)", "cells_in_the_ending": 1, "outer_planes_before_relaxing": "Hf, Hf at 2.5 Å", "bare_work_function_eV": 4.62}, "film": {"formula": "PtSb", "space_group": "P6_3/mmc", "lattice_lengths_A": [4.16, 4.16, 5.52], "face": "(10-10)", "cells_in_the_ending": 1, "outer_planes_before_relaxing": "Sb, Pt₂ at 1.2 Å, Sb at 2.4 Å", "on_the_relaxed_bare_face": "each element's outermost atom lies at a depth of 0.0 Å for Sb and 1.2 Å for Pt", "note": "The lattice lengths are the unstrained crystal's, and the bare levels the strained film's.", "bare_work_function_eV": 4.65}, "fit": "3 cells of PtSb(10-10) on 8 of Hf(0001), with [0001] along [1-100], in 70.2 Å² and 88 atoms; the film is strained by +2.0% and −0.1% in the plane and −1.0% along its normal", "values": {"work_of_separation_J_per_m2": 3.29, "shortest_distance_across_A": 2.65, "contact_potential_eV": 0.03}, "standard_errors": {}, "definitions": {"work_of_separation_J_per_m2": "The energy to part the interface into two relaxed slabs, with the film still strained.", "shortest_distance_across_A": "The shortest distance between an atom of the substrate and one of the film.", "contact_potential_eV": "The film's work function less the substrate's, on the bare faces that join."}, "search": ["the learned potential PET-MAD, with D3's dispersion, relaxed 32 placings, and has a work of separation of 3.42 J/m² for this one", "Hf ends, before relaxing and in one cell of its face, in Hf, Hf at 2.5 Å", "PtSb ends, before relaxing and in one cell of its face, in Sb, Pt₂ at 1.2 Å, Sb at 2.4 Å"], "other_endings": [], "bonding": "shortest distance across 2.65 Å (Pt–Hf, the film's atom first); contacts within 1.17 times their covalent radii and 0.7 Å of both atoms' shortest: Pt–Hf 22.8 per nm² at 2.65–3.35 Å, Sb–Hf 11.4 per nm² at 2.95–3.20 Å", "structure": {"cell_A": [[0.0, 5.513, 0.0], [-12.731, 0.0, 0.0], [0.0, 0.0, 38.4]], "symbols": "Hf Hf Hf Hf Hf Hf Hf Hf Hf Hf Hf Hf Hf Hf Hf Hf Hf Hf Hf Hf Hf Hf Hf Hf Hf Hf Hf Hf Hf Hf Hf Hf Hf Hf Hf Hf Hf Hf Hf Hf Sb Pt Pt Sb Sb Pt Pt Sb Sb Pt Pt Sb Sb Pt Pt Sb Sb Pt Pt Sb Sb Pt Pt Sb Sb Pt Pt Sb Sb Pt Pt Sb Sb Pt Pt Sb Sb Pt Pt Sb Sb Pt Pt Sb Sb Pt Pt Sb", "substrate_atoms": 40, "positions_from_the_learned_potential_A": [[-7.96, 0.92, 6.81], [-9.55, 1.84, 9.24], [-7.96, 0.92, 11.8], [-9.59, 1.88, 14.4], [-7.99, 0.91, 16.8], [-9.55, 3.67, 6.81], [-11.14, 4.59, 9.24], [-9.55, 3.68, 11.8], [-11.14, 4.7, 14.33], [-9.6, 3.85, 16.77], [-4.78, 0.92, 6.81], [-6.37, 1.84, 9.24], [-4.77, 0.92, 11.8], [-6.34, 1.75, 14.33], [-4.78, 0.77, 17.13], [-6.37, 3.67, 6.81], [-7.96, 4.59, 9.24], [-6.37, 3.68, 11.8], [-7.99, 4.57, 14.27], [-6.41, 3.59, 16.63], [-1.59, 0.92, 6.81], [-3.18, 1.84, 9.24], [-1.59, 0.92, 11.8], [-3.21, 1.76, 14.34], [-1.58, 0.9, 16.81], [-3.19, 3.67, 6.81], [-4.77, 4.59, 9.24], [-3.18, 3.68, 11.8], [-4.77, 4.6, 14.31], [-3.15, 3.57, 16.64], [-11.14, 0.92, 6.81], [-0.0, 1.84, 9.24], [-11.14, 0.92, 11.8], [-12.7, 1.87, 14.4], [-11.14, 1.12, 17.47], [-0.0, 3.67, 6.81], [-1.59, 4.59, 9.24], [-0.0, 3.68, 11.8], [-1.57, 4.57, 14.28], [-12.69, 3.84, 16.76], [-4.78, 2.11, 31.59], [-6.91, 0.74, 30.41], [-6.91, 3.48, 30.42], [-9.03, 4.87, 29.41], [-6.91, 2.11, 28.09], [-9.03, 0.73, 26.97], [-9.03, 3.5, 26.96], [-6.91, 4.87, 25.81], [-4.78, 2.12, 24.58], [-7.0, 0.75, 23.45], [-6.88, 3.53, 23.4], [-9.04, 4.86, 22.2], [-6.92, 2.16, 21.11], [-4.78, 0.86, 20.24], [-4.8, 3.06, 18.69], [-6.77, 4.98, 19.12], [-9.03, 2.11, 31.59], [-11.15, 0.74, 30.41], [-11.15, 3.48, 30.42], [-0.54, 4.87, 29.41], [-11.15, 2.11, 28.09], [-0.54, 0.73, 26.97], [-0.54, 3.5, 26.96], [-11.15, 4.87, 25.81], [-9.03, 2.12, 24.58], [-11.15, 0.68, 23.48], [-11.15, 3.44, 23.33], [-0.53, 4.86, 22.21], [-11.15, 1.61, 20.93], [-9.31, 0.26, 19.46], [-8.26, 2.71, 18.79], [-11.15, 3.92, 19.25], [-0.54, 2.11, 31.59], [-2.67, 0.74, 30.41], [-2.66, 3.48, 30.42], [-4.78, 4.87, 29.41], [-2.66, 2.11, 28.09], [-4.79, 0.73, 26.97], [-4.78, 3.5, 26.96], [-2.66, 4.87, 25.81], [-0.54, 2.12, 24.58], [-2.57, 0.75, 23.45], [-2.7, 3.52, 23.4], [-4.79, 4.92, 22.41], [-2.64, 2.14, 21.11], [-0.26, 0.27, 19.45], [-1.3, 2.73, 18.8], [-2.8, 4.97, 19.13]], "relaxed_positions_A": [[-7.96, 0.92, 6.81], [-9.55, 1.84, 9.24], [-7.96, 0.92, 11.8], [-9.54, 1.89, 14.31], [-7.95, 0.91, 16.65], [-9.55, 3.67, 6.81], [-11.14, 4.59, 9.24], [-9.55, 3.68, 11.8], [-11.14, 4.56, 14.43], [-9.46, 3.66, 16.96], [-4.78, 0.92, 6.81], [-6.37, 1.84, 9.24], [-4.77, 0.92, 11.8], [-6.29, 1.8, 14.34], [-4.77, 0.92, 17.29], [-6.37, 3.67, 6.81], [-7.96, 4.59, 9.24], [-6.37, 3.68, 11.8], [-8.03, 4.54, 14.29], [-6.34, 3.71, 16.65], [-1.59, 0.92, 6.81], [-3.18, 1.84, 9.24], [-1.59, 0.92, 11.8], [-3.25, 1.8, 14.34], [-1.6, 0.91, 16.65], [-3.19, 3.67, 6.81], [-4.77, 4.59, 9.24], [-3.18, 3.68, 11.8], [-4.77, 4.68, 14.3], [-3.2, 3.71, 16.65], [-11.14, 0.92, 6.81], [-0.0, 1.84, 9.24], [-11.14, 0.92, 11.8], [-12.74, 1.89, 14.31], [-11.14, 0.99, 16.76], [-0.0, 3.67, 6.81], [-1.59, 4.59, 9.24], [0.0, 3.68, 11.8], [-1.52, 4.54, 14.29], [-12.82, 3.66, 16.96], [-4.77, 2.02, 31.77], [-6.9, 0.65, 30.6], [-6.9, 3.39, 30.6], [-9.02, 4.78, 29.6], [-6.9, 2.02, 28.27], [-9.02, 0.64, 27.15], [-9.02, 3.41, 27.14], [-6.9, 4.78, 25.99], [-4.77, 2.02, 24.76], [-7.03, 0.64, 23.58], [-6.82, 3.43, 23.65], [-9.07, 4.79, 22.3], [-6.86, 2.11, 21.35], [-4.78, 0.81, 20.24], [-4.77, 3.19, 18.82], [-7.05, 5.17, 19.16], [-9.02, 2.02, 31.77], [-11.14, 0.65, 30.6], [-11.14, 3.39, 30.6], [-0.53, 4.78, 29.6], [-11.14, 2.02, 28.27], [-0.53, 0.64, 27.15], [-0.53, 3.41, 27.14], [-11.14, 4.78, 25.99], [-9.02, 2.02, 24.76], [-11.14, 0.57, 23.62], [-11.14, 3.34, 23.57], [-0.48, 4.79, 22.3], [-11.14, 1.81, 21.18], [-9.64, 0.84, 18.94], [-7.57, 2.56, 18.81], [-11.14, 4.18, 19.33], [-0.53, 2.02, 31.77], [-2.66, 0.65, 30.6], [-2.65, 3.39, 30.6], [-4.77, 4.78, 29.6], [-2.65, 2.02, 28.27], [-4.78, 0.64, 27.15], [-4.77, 3.41, 27.14], [-2.65, 4.78, 25.99], [-0.53, 2.02, 24.76], [-2.52, 0.64, 23.58], [-2.72, 3.43, 23.65], [-4.77, 4.8, 22.42], [-2.69, 2.11, 21.35], [0.09, 0.84, 18.94], [-1.98, 2.56, 18.81], [-2.5, 5.17, 19.16]], "largest_force_eV_per_A": 0.073}, "notes_on_the_results": {"warnings": ["The joined cell has rearranged, moving an atom of Pt in PtSb by 2.1 Å, and another search could end elsewhere.", "The crystals have begun to react or mix, and the values include that. These atoms have lost at least half of their shortest bonds to their own crystal, and are bonded to the other: 1 Sb of PtSb (from Pt to Hf)."]}, "run_times": ["structure search with the learned potential PET-MAD and D3 (88 atoms): 118 s on 16 vCPUs (AMD EPYC).", "r²SCAN+rVV10 relaxation of a slab in our DFT code, 4 runs (40 to 88 atoms): 58 to 1,289 s each on 16 vCPUs (AMD EPYC).", "r²SCAN+rVV10 single point of a slab in our DFT code, 3 runs (40 to 88 atoms): 81 to 347 s each on 16 vCPUs (AMD EPYC)."]}